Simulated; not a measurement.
{"formula": "ZnIn2Se2S2", "space_group": "P1", "property": "point defect", "of": {"defect": "Se on S's site", "site": ["S", "1a", 0.3499, 0.3689, 0.2528]}, "method": {"name": "HSE06 supercell at one k-point, with the atoms held where r²SCAN+rVV10 left them after a search in PBEsol, and corrected for its size", "program": "VASP 6.6.1, with our DFT code for the band gap and the permittivities, and pydefect 0.10.1 for the correction"}, "notes": ["Charges from +2 to −2 were calculated, in a supercell of 49 atoms whose images lie 10.5 Å apart. There, at one mean-value k-point, away from Γ, VASP relaxed 19 defect structures with PBEsol, and then, with r²SCAN+rVV10, the best at each charge that the defect held. A relaxation stops, often at its first step in the second functional, once it is predicted to gain under 4 meV more in the first or 8 meV in the second, and that gain is counted. One that runs out of steps may have up to 50 meV left. The size correction (after Kumagai and Oba) uses a static permittivity of 9.3 to 10.2 by axis. Of two sites it is on the one that is lowest at a charge of 0, by 0.00 eV in PBEsol. Its other charges were started only there, and on another site its levels may differ.", "VASP then ran HSE06 on one of the defect's structures and on the perfect cell, with the atoms held. Those are the states that were stable in r²SCAN or might become so, and the hybrid hasn't tested any other charge. The valence-band top is the perfect cell's highest level, moved by r²SCAN's step from its k-point to the true top, and the gap of 2.2 eV is HSE06's by our DFT code.", "An electron that might trap itself beside it wasn't sought. Only the nearest neighbours are listed, so longer bonds may be left out.", "The remaining notes are on the crystal's structure and ground state.", "The gap in r²SCAN+rVV10 is typically 20 to 30% too narrow, by our tests."], "values": {"host_band_gap_eV": 2.18, "stable_charges": [0], "transition_levels": []}, "structure": {"cell": {"a": 5.554, "b": 5.603, "c": 6.878, "alpha": 113.34, "beta": 113.83, "gamma": 89.97}, "sites": [["Zn", "1a", 0, 0, 0], ["In", "1a", 0.5019, 0.4864, 0.0034], ["In", "1a", 0.7421, 0.2404, 0.5018], ["Se", "1a", 0.1322, 0.6447, 0.7328], ["Se", "1a", 0.9236, 0.8591, 0.2698], ["S", "1a", 0.3499, 0.3689, 0.2528], ["S", "1a", 0.6189, 0.0925, 0.7507]], "relaxed_in": "r²SCAN+rVV10", "starting_structure": "a calculated one from the Open Quantum Materials Database"}, "ground_state": {"method": "r²SCAN+rVV10", "program": "our DFT code", "energy_above_hull_meV_per_atom": 18, "magnetic_order": "none"}, "notes_on_the_results": {"notes": ["The defect is neutral at every Fermi level, with no level found in the gap. No positive state was found to be stable in the gap. No negative state was found to be stable in the gap.", "Counting from the valence-band top, the study from r²SCAN+rVV10's energies, in the same gap, has no level in the gap.", "At a charge of 0, it has 1 Zn at 2.46 Å and 2 In at 2.58 Å, where S had 1 Zn at 2.34 Å and 2 In at 2.48 Å."], "on_the_method": {"known_error": "This sort of defect wasn't checked systematically, but donors' levels deeper than 0.1 eV were 0.3 eV from measured ones on average, and anion vacancies' 0.5 eV."}}, "run_times": {"this_property": ["Our DFT code, r²SCAN single point (7 atoms, 4×4×4 k-mesh): 13 s on 4 vCPUs (AMD EPYC).", "Our DFT code, r²SCAN single point (7 atoms, 294 k-points): 16 s on 16 vCPUs (AMD EPYC).", "Our DFT code, r²SCAN single point with band energies (7 atoms, 4×4×4 k-mesh, bands at 202 k-points): 14 s on 16 vCPUs (AMD EPYC).", "Our DFT code, r²SCAN single point with band energies (7 atoms, 4×4×4 k-mesh, bands at 7 k-points): 12 s on 4 vCPUs (AMD EPYC).", "Our DFT code, HSE06 single point (7 atoms, 4×4×4 k-mesh): 50 s on 16 vCPUs (AMD EPYC).", "Our DFT code, r²SCAN single point with band energies (7 atoms, 150 k-points, bands at 4 k-points): 27 s on 4 vCPUs (Intel Xeon).", "Our DFT code, r²SCAN DFPT Γ-point phonons, permittivity and Born charges with their ground state (7 atoms, 96 k-points, 294-point k-mesh for the density and further k-points of its own for the field's response): 85 s on 16 vCPUs (AMD EPYC).", "pydefect, finite-size charge corrections, 21 runs: 2 to 5 s each on 4 vCPUs, summing to 51 s.", "Its runs, timed or not, include those on the perfect crystal, and the semilocal search for the defect's structures."]}}